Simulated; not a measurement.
{"formula": "Cu3(PO4)2·H2O", "space_group": "C2/c", "property": "band gap and magnetic moments under pressure", "method": {"name": "r²SCAN, from cells of slightly less and more volume with the shape and atoms relaxed, at 0 K", "program": "dft", "known_error": "In our tests of r²SCAN on nine mostly stiff crystals without moments, the gap's dE/d ln V was on average 1.0 eV from the measured one and its dE/dP 7 meV per GPa, though a soft crystal's error per GPa can be many times that, and those tests say nothing of a magnet's slopes."}, "notes": ["The remaining notes are on the crystal's structure and ground state.", "r²SCAN can choose the wrong magnetic order, or give one to a crystal that really has none."], "caution": "Some of these results are doubtful; see the notes after them.", "values": {"gap_slope_with_pressure_meV_per_GPa": 3.9, "gap_slope_with_log_volume_eV": -0.37, "least_direct_gap_slope_with_log_volume_eV": -0.12, "log_moment_slope_with_log_volume": -0.13, "hydrostatic_bulk_modulus_GPa": 95.2}, "structure": {"cell": {"a": 17.834, "b": 6.181, "c": 12.169, "beta": 104.38}, "sites": [["Cu", "8f", 0.0895, 0.1887, 0.3612], ["Cu", "8f", 0.1137, 0.4082, 0.6826], ["Cu", "8f", 0.2619, 0.4071, 0.0992], ["H", "8f", 0.0299, -0.0044, 0.136], ["H", "8f", 0.0466, 0.2357, 0.0951], ["P", "8f", 0.068, 0.3197, 0.9031], ["P", "8f", 0.2471, 0.1054, 0.6437], ["O", "8f", 0.0185, 0.261, 0.6256], ["O", "8f", 0.0213, 0.1534, 0.1468], ["O", "8f", 0.0829, 0.4929, 0.324], ["O", "8f", 0.0968, 0.3833, 0.0267], ["O", "8f", 0.1109, 0.1188, 0.8723], ["O", "8f", 0.1632, 0.1671, 0.6231], ["O", "8f", 0.2039, 0.2062, 0.3892], ["O", "8f", 0.2151, 0.4471, 0.2293], ["O", "8f", 0.2446, 0.4036, 0.9273]], "relaxed_in": "r²SCAN", "starting_structure": "a measured one from the Crystallography Open Database"}, "ground_state": {"method": "r²SCAN", "program": "dft", "energy_above_hull_meV_per_atom": 1, "band_gap_eV": 1.18, "magnetic_order": "antiferromagnetic"}, "notes_on_the_results": {"notes": ["With 2% less and more volume (steps of 0.02 in ln V), and the shape and atoms relaxed, in the same magnetic order, the pressure changes by +2.02 and −1.78 GPa, which is a bulk modulus of 95.2 GPa. Each 1% of volume changes a by 0.37%, b by 0.11% and c by 0.42%, and the angles too.", "The r²SCAN gap changes by +10 meV when squeezed and by −4 meV when stretched, so dE/d ln V is −0.37 eV and dE/dP is 3.9 meV per GPa. The two sides differ, so that slope is rough.", "The least direct gap changes by +6 meV when squeezed and by +1 meV when stretched, so its dE/d ln V is −0.12 eV and its dE/dP is 1.3 meV per GPa. The two sides differ, so that slope is rough.", "The integral of the spin density's size, which is 0.18 μB per atom, changes by +0.27% when squeezed and by −0.25% when stretched, so d ln m/d ln V is −0.13.", "A slope of under 1 eV in the volume is within the method's error, so even its sign is unsure.", "The remaining notes are on the crystal's structure and ground state.", "Without a U, the gap in r²SCAN of a compound with moments on an open d shell can be several times too narrow."]}, "run_times": {"this_property": ["r²SCAN relaxation in a fixed cell, 11 runs (128 atoms, 36 k-points, spin-polarised): from 6.0 min (4 steps) to 16 min (8 steps) on 16 vCPUs (Intel Xeon), summing to 1.8 h.", "r²SCAN single point with band energies, 3 runs (128 atoms, 36 k-points, bands at 72 k-points, spin-polarised): 7.4 to 9.2 min each on 16 vCPUs (Intel Xeon), summing to 25 min.", "Together these used 35 vCPU-hours."]}}